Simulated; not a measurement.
{"formula": "Ti2GeC", "space_group": "P6_3/mmc", "property": "relaxed structure and ground state", "method": {"name": "SCAN", "program": "VASP 6.6.1", "in_general": "The crystal is relaxed with density functional theory in VASP, a plane-wave PAW code, using SCAN, a meta-GGA functional, with spin. DFT starts from a learned potential's guess (PET-MAD or PET-OMat) where that lies near the starting structure, and from the starting structure too where the guess goes far. A few collinear magnetic orders are tried wherever a moment survives, and the relaxation keeps the starting symmetry unless such an order lowers it. All this is at 0 K, for perfectly ordered crystals, without zero-point energy, spin–orbit coupling, a Hubbard U or long-range dispersion forces. VASP gives the energies, forces and stresses, and our own optimiser moves the atoms and the cell, with the stress corrected for the finite cutoff."}, "structure": {"cell": {"a": 3.073, "c": 12.875}, "sites": [["Ti", "4f", "1/3", "2/3", 0.5896], ["Ge", "2c", "1/3", "2/3", 0.25], ["C", "2a", 0, 0, 0]], "relaxed_in": "SCAN", "starting_structure": "a calculated one from the Materials Project", "before_relaxation": {"space_group": "P6_3/mmc", "cell": {"a": 3.087, "c": 12.916}, "sites": [["Ti", "4f", "1/3", "2/3", 0.5893], ["Ge", "2c", "1/3", "2/3", 0.25], ["C", "2a", 0, 0, 0]]}}, "values": {"volume_Å3_per_atom": 13.16, "density_g_per_cm3": 5.69, "formation_energy_eV_per_atom": -0.91, "band_gap_eV": 0.0, "magnetic_order": "none"}, "notes_on_the_results": {"notes": ["Relaxed Ti₂GeC: space group P6_3/mmc, 8 atoms in the primitive cell, 13.16 Å³ per atom, 5.69 g/cm³", "Neighbours: Ti has 3 C at 2.12 Å, 3 Ge at 2.72 Å and 9 Ti (3 at 2.91 and 6 at 3.07 Å). Ge has 6 Ti at 2.72 Å and 6 Ge at 3.07 Å [anticuboctahedron]. C has 6 Ti at 2.12 Å [CTi₆ octahedron, angles 87 to 93°].", "Formation energy: −0.910 eV per atom, from ω-Ti (space group P6/mmm, ferrimagnetic in SCAN, unlike the real metal; SCAN puts this form 27 meV per atom lower than hcp Ti), Ge (space group Fd-3m) and graphite (space group P6_3/mmc).", "Magnetism: no moments. No lower state came from starting with parallel spins.", "Band gap (SCAN): none, so it is a metal. The density of states at the Fermi level, averaged over about 0.1 eV, is 0.42 per eV per atom."]}, "run_times": {"this_calculation": ["VASP, SCAN single point, 4 runs (8 atoms): from 2.7 min (300 k-points, light settings) to 5.7 min (300 k-points, spin-polarised, light settings) on 4 vCPUs (AMD EPYC), summing to 16 min.", "The learned potential PET-OMat, finite-difference Hessian to precondition DFT's relaxation, 2 runs (8 atoms): 9 s each on 4 vCPUs (AMD EPYC).", "VASP, SCAN relaxation, 2 runs (8 atoms): 5.9 min (507 k-points, 3 steps) and 7.2 min (300 k-points, 4 steps) on 16 vCPUs (AMD EPYC).", "VASP, SCAN single point with band energies (8 atoms, 507 k-points, bands at 114 k-points): 5.7 min on 16 vCPUs (AMD EPYC).", "Together these used 6.1 vCPU-hours."]}}